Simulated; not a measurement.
{"formula": "Ti4TaBi", "space_group": "P-1", "property": "Bader charges", "method": {"name": "r²SCAN, with Bader's analysis of the density", "program": "our DFT code", "known_error": "In our tests on over 100 crystals, our DFT code's and VASP's mean charges of an element differed by 0.01 e in the median, and by about 0.3 e at most, in perchlorates, where our DFT code's match a calculation with all the electrons."}, "notes": ["Sites are numbered by element in the order of the structure's list, and are given only where an element's atoms differ by 0.05 e or more.", "A Bader charge is not an oxidation state: in a salt it's usually smaller, and in an alloy it also counts how the atoms share the space.", "Our own script averages the atoms' charges, and gives any maximum of the density on a bond between two like atoms of a non-metal or metalloid to those atoms.", "Electrons between the atoms, as in an electride, count as an atom's unless the density has a maximum there.", "The values leave out spin–orbit coupling.", "The remaining notes are on the crystal's structure and ground state.", "r²SCAN can give a metal moments that are too large, or that the real one lacks, and can choose the wrong order."], "caution": "The crystal's structure or ground state is in some doubt; see the notes after the results.", "values": {"mean_charges_e": {"Ti": 0.6, "Ta": -1.04, "Bi": -1.37}, "charges_of_unlike_sites_e": {"Ti1": 0.55, "Ti2": 0.66, "Ti3": 0.56, "Ti4": 0.64}, "mean_basin_volumes_Å3": {"Ti": 14.6, "Ta": 24.3, "Bi": 30.8}}, "structure": {"cell": {"a": 5.578, "b": 6.577, "c": 7.282, "alpha": 103.54, "beta": 108.67, "gamma": 106.39}, "sites": [["Ti", "2i", 0.2004, 0.3397, 0.2191], ["Ti", "2i", 0.2182, 0.8705, 0.2347], ["Ti", "2i", 0.2393, 0.5525, 0.9227], ["Ti", "2i", 0.2494, 0.7132, 0.5968], ["Ta", "2i", 0.2705, 0.0465, 0.9351], ["Bi", "2i", 0.306, 0.2455, 0.6065]], "relaxed_in": "r²SCAN", "starting_structure": "a calculated one from the Alexandria database"}, "ground_state": {"method": "r²SCAN", "program": "our DFT code", "energy_above_hull_meV_per_atom": 79, "magnetic_order": "ferrimagnetic", "kind_of_order_is_decided_in_this_method": false}, "notes_on_the_results": {"notes": ["The remaining notes are on the crystal's structure and ground state.", "Started from a learned potential's guess instead, DFT relaxes the crystal into another form, with space group P2_1/m and 18.53 Å³ per atom, which is 59 meV per atom lower, and which the energy above the hull doesn't count.", "The magnetic order is undecided, since the lowest states are too close to rank with confidence."]}, "run_times": {"this_property": ["Our DFT code, r²SCAN single point with Bader charges (12 atoms, 480 k-points, spin-polarised): 1.8 min on 16 vCPUs (AMD EPYC)."]}}